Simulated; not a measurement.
{"formula": "Y5In2Ga2", "space_group": "Cmce", "property": "plasma frequency and Fermi velocity", "method": {"name": "r²SCAN", "program": "The DFT code and BoltzTraP2 26.3.1", "known_error": "In our tests on 28 metals, its plasma frequencies missed the measured ones by 13% in the median and were mostly too high, most of all in the magnets Fe and FeSn, at 1.7 and 2.6 times the measured."}, "notes": ["BoltzTraP2 interpolated the bands from 3684 irreducible k-points. The sums over the Fermi surface are at 300 K, without spin–orbit coupling. The plasma frequency is Drude's, unscreened. All electrons are taken to have one mean free path λ, which isn't calculated. Correlations that make electrons heavier are left out."], "structure": {"cell": {"a": 15.933, "b": 7.886, "c": 7.67}, "sites": [["Y", "4a", 0, 0, 0], ["Y", "16g", 0.1302, 0.1859, 0.3229], ["In", "8d", 0.2183, 0, 0], ["Ga", "8f", 0, 0.1166, 0.6193]], "relaxed_in": "r²SCAN", "starting_structure": "a calculated one from the Alexandria database"}, "values": {"plasma_frequency_eV": 1.93, "rms_fermi_velocity_1e5_m_per_s": 2.25, "resistivity_times_mean_free_path_1e-16_ohm_m2": 33.9, "lowest_plasma_frequency_eV": 1.64, "highest_plasma_frequency_eV": 2.19, "resistivity_times_mean_free_path_along_best_axis_1e-16_ohm_m2": 25.7, "resistivity_times_mean_free_path_along_worst_axis_1e-16_ohm_m2": 42.7}, "ground_state": {"method": "r²SCAN", "program": "dft", "energy_above_hull_meV_per_atom": 60, "magnetic_order": "none"}, "notes_on_the_results": {"notes": ["The plasma frequency is 2.19 eV along b, 1.92 along c and 1.64 along a, with a root mean square of 1.93. On their own k-mesh, these sums have 0.75 states per eV and atom at the Fermi level.", "The resistivity times λ is 25.7 × 10⁻¹⁶ Ω m² along b, 38.2 along c and 42.7 along a, with a harmonic mean of 33.9."]}, "run_times": {"this_property": ["r²SCAN single point with band energies, 13 runs (18 atoms, 90 k-points): from 13 s (bands at 36 k-points) to 3.6 min (bands at 1,228 k-points) on 16 vCPUs, summing to 17 min.", "BoltzTraP2, band interpolation and Boltzmann transport, 5 runs (18 atoms, 12 bands): from 4 s (36 irreducible k-points) to 18 s (1,352 irreducible k-points) on 4 vCPUs (AMD EPYC), summing to 36 s.", "BoltzTraP2, band interpolation and Boltzmann transport (18 atoms, 12 bands, 3,684 irreducible k-points): 1.8 min on 32 vCPUs (AMD EPYC).", "Together these used 5.6 vCPU-hours."]}}